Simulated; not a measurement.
{"formula": "SrCaSn", "space_group": "Pnma", "property": "point defect", "of": {"defect": "La on Ca's site"}, "method": {"name": "r²SCAN supercell at one k-point, searched from several starting structures in PBEsol, corrected for its size, and set against HSE06's band edges", "program": "VASP 6.6.1, with our DFT code for the band edges and the permittivity, and pydefect 0.10.1 for the correction"}, "notes": ["Charges from +1 to −1 were calculated, in a supercell of 48 atoms whose images lie 12.8 Å apart. There, at one mean-value k-point, away from Γ, VASP relaxed ten defect structures with PBEsol, and then, with r²SCAN, the best at each charge that the defect held. A relaxation stops, often at its first step in the second functional, once it is predicted to gain under 4 meV more in the first or 8 meV in the second, and that gain is counted. One that runs out of steps may have up to 50 meV left. The size correction (after Kumagai and Oba) uses a static permittivity of 22 to 23 by axis.", "Only the nearest neighbours are listed, so longer bonds may be left out."], "caution": "Some of these results are doubtful; see the notes after them.", "values": {"host_band_gap_eV": 0.67, "stable_charges": [1, 0], "transition_levels": [{"charges": "+1/0", "above_valence_band_eV": 0.66, "below_conduction_band_eV": 0.01, "kind": "shallow donor"}], "formation_energy_with_fermi_level_at_valence_band_top_eV": {"+1": -0.37, "0": 0.29}, "formation_energy_with_fermi_level_in_mid_gap_eV": -0.04, "growth_for_these_energies": {"favours_the_defect": "most", "chemical_potentials_from_elements_at_0_K_eV": {"La": -0.01, "Ca": -0.19}, "in_equilibrium_with": ["solid Sr₂Sn from the Materials Project", "solid La₅Sn₃ from the Materials Project", "solid La₃Sn from the Materials Project"]}}, "structure": {"cell": {"a": 8.455, "b": 5.17, "c": 9.609}, "sites": [["Sr", "4c", 0.0211, 0.25, 0.1821], ["Ca", "4c", 0.1488, 0.25, 0.5714], ["Sn", "4c", 0.2652, 0.25, 0.8916]], "relaxed_in": "r²SCAN", "starting_structure": "a measured one from the Crystallography Open Database"}, "ground_state": {"method": "r²SCAN", "program": "our DFT code", "energy_above_hull_meV_per_atom": 0, "magnetic_order": "none"}, "notes_on_the_results": {"notes": ["Aligned by the mean electrostatic potential, HSE06's valence-band top lies 0.08 eV below r²SCAN's, and its conduction-band bottom 0.01 eV below r²SCAN's, whose gap is 0.59 eV with the supercell's settings. These values leave out spin–orbit coupling, which narrows the ground state's gap by 0.04 eV. Unless it is said below, a deep level stays put while those edges move, so its depth changes by that edge's shift.", "The level (+1/0) is shallow: no deeper state of its electron was found by a search that began in PBEsol, and a hydrogen-like model with a calculated band mass of 0.27 free-electron masses binds it by under 0.01 eV.", "At a charge of +1, it has 4 Sn at 3.20 to 3.23 Å, 3 Sr at 3.83 to 3.98 Å and 2 Ca at 3.94 Å, where Ca had 4 Sn at 3.19 to 3.26 Å, 3 Sr at 3.79 to 3.89 Å and 2 Ca at 3.86 Å.", "Where La has a partly filled d or f shell, its levels are less sure, since r²SCAN misplaces such a shell. At a charge of −1 the extra electrons spread widely from each of the search's usual starting structures that settled in PBEsol, whose conduction band lies too low. So four distorted starting structures were relaxed again at a k-point where that band lies 0.21 eV higher. None gave a settled structure with those electrons localised in the gap. A DX centre isn't ruled out.", "With the Fermi level less than 0.37 eV above the valence-band top its energy is below zero, so it would form until it had pushed the Fermi level back.", "The remaining notes are on the crystal's structure and ground state.", "At its size, the gap in r²SCAN is typically 20 to 40% too narrow, by our tests, and can be under half the real one."], "on_the_method": {"known_error": "Twenty donors' levels were 0.15 eV from measured ones on average, but the seven deeper than 0.1 eV were 0.4 off and the worst 1.4; formation energies were 0.5 eV off for Schottky and Frenkel pairs, nearly all in halides, and a like calculation of neutral oxygen vacancies was 0.8 eV off."}}, "run_times": {"this_property": ["Our DFT code, r²SCAN single point, 2 runs (12 atoms): 11 s (24 k-points) and 19 s (90 k-points) on 4 vCPUs (AMD EPYC).", "Our DFT code, HSE06 single point with band energies (12 atoms, 54 k-points, bands at 4 k-points): 2.5 min on 32 vCPUs (AMD EPYC).", "Our DFT code, r²SCAN single point with band energies (12 atoms, 54 k-points, bands at 4 k-points): 13 s on 4 vCPUs (AMD EPYC).", "Our DFT code, r²SCAN DFPT Γ-point phonons, permittivity and Born charges with their ground state (12 atoms, 90 k-points, further k-points of its own for the field's response): 2.3 min on 16 vCPUs (AMD EPYC).", "pydefect, finite-size charge corrections, 9 runs: 2 to 3 s each on 4 vCPUs (AMD EPYC), summing to 20 s.", "Its runs, timed or not, include those on the perfect crystal, and any on an element, but not those behind its hull of competing phases."]}}